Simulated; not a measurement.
{"formula": "Zr4Cu3Zn", "space_group": "P4/mmm", "property": "relaxed structure and formation energy", "method": {"name": "r²SCAN", "program": "dft", "known_error": "On alloys and other crystals with few anions or none in our tests, it missed measured formation enthalpies by 0.05 eV per atom and volumes by 1.5% on average. Its competing phases and elements may have used any of our builds. Put on one zero, their energies agreed within 0.13 meV per atom in nine of ten, but about one magnetic run in fifty ended in another state."}, "notes": ["The hull is built from a list of measured and predicted phases of these elements, in the same method. Most of those were relaxed by a learned potential and then loosely by DFT, which in a few left the potential's cell as it was.", "In our tests the cohesive energies of 22 transition metals missed by 0.4 eV per atom on average, and a compound carries its elements' errors in proportion.", "The states at the Fermi level are averaged over about 0.1 eV.", "A label such as Cu1 counts that element's sites, in the structure's order.", "The formation energy is relative to ω-Zr (lower in r²SCAN than its usual form), fcc Cu and hcp Zn.", "Our list of phases has no other structure of this formula, so none was compared.", "r²SCAN can give a metal moments that are too large, or that the real one lacks, and can choose the wrong order."], "structure": {"cell": {"a": 4.639, "c": 6.57}, "sites": [["Zr", "4i", 0, 0.5, 0.246], ["Cu", "1a", 0, 0, 0], ["Cu", "1b", 0, 0, 0.5], ["Cu", "1c", 0.5, 0.5, 0], ["Zn", "1d", 0.5, 0.5, 0.5]], "relaxed_in": "r²SCAN", "before_relaxation": {"source": "a calculated one from the Alexandria database", "space_group": "Pmma", "cell": {"a": 9.297, "b": 6.599, "c": 4.654}, "sites": [["Zr", "4g", 0, 0.2481, 0], ["Zr", "4k", 0.25, 0.2481, 0.4902], ["Cu", "2c", 0, 0, 0.5], ["Cu", "2e", 0.25, 0, 0.9866], ["Cu", "2f", 0.25, 0.5, 0.9836], ["Zn", "2d", 0, 0.5, 0.5]]}}, "values": {"formation_energy_eV_per_atom": -0.151, "energy_above_hull_meV_per_atom": 53, "cohesive_energy_eV_per_atom": 4.64, "band_gap_eV": 0.0, "states_at_fermi_level_per_eV_per_atom": 0.55, "unenhanced_sommerfeld_coefficient_mJ_per_K2_per_mol_of_atoms": 1.3, "density_g_per_cm3": 7.29, "volume_Å3_per_atom": 17.67, "magnetic_order": "ferromagnetic", "kind_of_order_is_decided_in_this_method": true, "net_moment_μB_per_formula_unit": 2.77, "dimensions_of_bonding": 3, "is_polar": false, "nearest_neighbours_Å": {"Zr–Cu": 2.83, "Zr–Zn": 2.86}, "neighbours": {"Zr": "6 Cu (4 at 2.83 and 2 at 2.86 Å), 2 Zn at 2.86 Å and 6 Zr (1 at 3.23, 4 at 3.28 and 1 at 3.34 Å)", "Cu1": "8 Zr at 2.83 Å and 6 Cu (4 at 3.28 and 2 at 3.29 Å)", "Cu2": "8 Zr at 2.86 Å, 4 Zn at 3.28 Å and 2 Cu at 3.29 Å", "Cu3": "8 Zr at 2.83 Å, 4 Cu at 3.28 Å and 2 Zn at 3.29 Å", "Zn": "8 Zr at 2.86 Å and 6 Cu (4 at 3.28 and 2 at 3.29 Å)"}, "lowest_mixture_of_other_formulas": [{"formula": "Zr7Cu10", "space_group": "Cmce", "share_of_atoms": 0.49, "formation_energy_eV_per_atom": -0.183, "structure_is_from": "the Materials Project"}, {"formula": "Zr2Cu", "space_group": "I4/mmm", "share_of_atoms": 0.26, "formation_energy_eV_per_atom": -0.128, "structure_is_from": "the Materials Project"}, {"formula": "ZrZn", "space_group": "Pm-3m", "share_of_atoms": 0.25, "formation_energy_eV_per_atom": -0.322, "structure_is_from": "the Materials Project"}], "energy_above_that_mixture_meV_per_atom": 53}, "notes_on_the_results": {"notes": ["DFT reaches this structure both by itself and after a learned potential has taken the relaxation's first steps. No distortion of lower symmetry was looked for, except any that an order of spins or orbitals brings, so the crystal may be unstable against one.", "The crystal's relaxation began in space group Pmma with 16 atoms in the primitive cell, and ended within 0.03 Å of the higher symmetry of space group P4/mmm."]}, "run_times": {"relaxation_and_ground_state": ["The learned potential PET-MAD, first guess at the structure, which DFT may not use (16 atoms): 18 s on 4 vCPUs (AMD EPYC).", "r²SCAN single point, 4 runs: from 10 s (16 atoms, 108 k-points, light settings) to 41 s (8 atoms, 640 k-points, spin-polarised) on 4 vCPUs, summing to 2.0 min.", "r²SCAN single point, 33 runs (spin-polarised): from 10 s (16 atoms, 108 k-points, light settings) to 6.4 min (32 atoms, 72 k-points, light settings) on 16 vCPUs, summing to 44 min.", "r²SCAN relaxation, 10 runs: from 25 s (16 atoms, 320 k-points, 4 steps) to 13 min (32 atoms, 72 k-points, spin-polarised, 18 steps) on 16 vCPUs (Intel Xeon), summing to 25 min.", "r²SCAN single point, 5 runs (spin-polarised, light settings): from 46 s (16 atoms, 108 k-points) to 2.2 min (32 atoms, 60 k-points) on 16 vCPUs (Intel Xeon), summing to 7.2 min.", "r²SCAN single point with band energies (8 atoms, 640 k-points, bands at 157 k-points, spin-polarised): 16 s on 16 vCPUs (Intel Xeon).", "Together these used 21 vCPU-hours."]}}